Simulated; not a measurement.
{"formula": "K3AcNb2O8", "space_group": "P-3m1", "property": "refractive index and optical absorption", "method": {"name": "r²SCAN by independent particles, moved to HSE06's gap, without excitons, local fields, phonons or spin–orbit coupling", "program": "dft", "known_error": "In our tests on 54 crystals with direct gaps over 1.2 eV, it missed the refractive index measured below the gap by 3% on average, while Abbe numbers were about a quarter too high, and absorption near the edge was often only half the measured."}, "notes": ["The onsets share the error of HSE06's gap. In our tests on 35 oxides of early transition metals to which it gave over 4 eV, HSE06's gap was always wider than the measured one, mostly an edge of absorption, by 1.0 eV on average.", "The remaining notes are on the crystal's structure and ground state.", "In a wide-gap oxide of Ti, V, Nb, Ta, Mo or W, the gap in r²SCAN is typically 0 to 15% below the measured edge of absorption, by our tests."], "values": {"refractive_index_at_long_wavelengths": 1.76, "electronic_permittivity": 3.08, "refractive_index_at_589_nm": 1.78, "refractive_index_at_589_nm_by_polarisation": {"across c": 1.76, "along c": 1.83}, "birefringence_at_long_wavelengths": 0.066, "birefringence_at_589_nm": 0.07, "abbe_number": 38, "onset_of_direct_absorption_at_1_per_μm_eV": 6.04, "onset_above_band_gap_eV": 0.41, "onset_of_direct_absorption_at_10_per_μm_eV": 6.39, "direct_absorption_at_589_nm_per_μm": 0, "efficiency_of_an_ideal_solar_cell_0.5_μm_thick_by_direct_absorption_percent": 0.0}, "structure": {"cell": {"a": 6.358, "c": 7.822}, "sites": [["K", "1a", 0, 0, 0], ["K", "2d", "1/3", "2/3", 0.3299], ["Ac", "1b", 0, 0, 0.5], ["Nb", "2d", "1/3", "2/3", 0.7861], ["O", "2d", "1/3", "2/3", 0.0152], ["O", "6i", 0.1759, 0.8241, 0.6961]], "relaxed_in": "r²SCAN", "starting_structure": "a calculated one from the Alexandria database"}, "ground_state": {"method": "r²SCAN", "program": "dft", "energy_above_hull_meV_per_atom": 62, "magnetic_order": "none"}, "notes_on_the_results": {"notes": ["Every transition is moved up by 0.90 eV, which makes the least direct gap 5.68 eV, as in HSE06. The band gap in HSE06 is 5.63 eV, and without phonons nothing is absorbed between the two.", "The transition across r²SCAN's least direct gap, at Γ, is weak: its Kane energy 2|p|²/m is 0.45 eV, as a mean over polarisations (0.68 across c and 0.00 along c). That is summed over the 2 transitions within about 0.03 eV of the lowest. The first transition at that point whose mean Kane energy is 1 eV or more lies 0.39 eV higher.", "Direct absorption that is under 1 per μm, but can still matter in a thick piece, begins at the least direct gap of 5.68 eV.", "Some polarisation reaches 1 per μm at 5.95 eV, and at 6.05 eV all of them do, a spread of 0.10 eV. By axis, it is first reached at 5.95 eV across c and 6.05 eV along c.", "Up to 13 eV, the mean ε₂, smoothed by 0.1 eV, has peaks of 4.3 at 6.9 eV and 5.2 at 8.7 eV."]}, "run_times": {"this_property": ["HSE06 single point with band energies (14 atoms, 18 k-points, bands at 2 k-points): 24 s on 16 vCPUs (Intel Xeon).", "r²SCAN single point with independent-particle optics, 2 runs (14 atoms, 72 k-points): 18 s (1 k-point for the optics, 54 empty bands) and 9.2 min (76 empty bands, k·p interpolation between the k-points) on 4 vCPUs (Intel Xeon).", "Together these used 45 vCPU-minutes."]}}